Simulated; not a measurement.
{"formula": "SrCdGe", "space_group": "Pnma", "property": "surface energy and work function", "of": {"face": "(1 0 1)", "termination": "SrGe, with Sr at 0.15 Å beneath it as cut"}, "method": {"name": "r²SCAN on a slab", "program": "dft", "known_error": "In our r²SCAN tests, work functions were 0.2 eV too low on average and up to 0.7 (37 faces of 16 crystals), and five elements' mean surface energies within 21% of measurement; compounds' are untested."}, "notes": ["The surface stress is rough: in our test on one face of a metal, it went from 0.8 to 1.9 N/m with the mesh and the thickness.", "The cut breaks 11.2 Sr–Cd (3.55 to 3.63 Å), 11.2 Sr–Ge (3.27 to 3.34 Å), 7.5 Sr–Sr (3.98 Å) and 3.7 Cd–Ge (2.89 Å) bonds per nm², for the two new faces together.", "The slab is bare and stoichiometric. A learned potential (PET-OMat) chose its cut and starting positions, from which r²SCAN relaxed it. A reconstruction may have been missed, and no other thickness was tried."], "structure": {"cell": {"a": 7.851, "b": 4.645, "c": 8.429}, "sites": [["Sr", "4c", 0.0114, 0.25, 0.1918], ["Cd", "4c", 0.1582, 0.25, 0.5711], ["Ge", "4c", 0.2801, 0.25, 0.8948]], "relaxed_in": "r²SCAN", "starting_structure": "a calculated one from the Materials Project", "slab": {"atoms": 24, "thickness_A": 11.5, "surface_cell": {"a": 4.64, "b": 11.52, "gamma": 90.0}}}, "values": {"surface_energy_J_per_m2": 0.67, "work_function_eV": 2.73, "tensile_surface_stress_averaged_over_directions_N_per_m": 0.8, "outer_atoms_move_out_from_slab_middle_A": {"Sr": 0.08, "Ge": -0.13}}, "ground_state": {"method": "r²SCAN", "program": "dft", "energy_above_hull_meV_per_atom": 0, "magnetic_order": "none"}, "run_times": {"this_property": ["The learned potential PET-OMat, first guess at the structure, which DFT may not use (12 atoms): 6 s on 4 vCPUs (AMD EPYC).", "The learned potential PET-OMat, screening and relaxations of candidate slabs, 3 runs (at most 112 atoms): from 47 s (1 face) to 3.7 min (13 faces) on 16 vCPUs (AMD EPYC), summing to 5.5 min.", "r²SCAN relaxation in a fixed cell, 3 runs (24 atoms, cell with vacuum, 5 steps): from 48 s to 73 s (both of those: 40 k-points) on 16 vCPUs (Intel Xeon), summing to 3.1 min.", "r²SCAN single point, 6 runs: from 30 s (12 atoms, 756 k-points) to 65 s (24 atoms, 84 k-points, cell with vacuum) on 16 vCPUs (Intel Xeon), summing to 4.9 min.", "Together these used 3.6 vCPU-hours.", "These runs were for 3 cuts of its faces together."]}}